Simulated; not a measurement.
{"title": "First ligand exchange, on hydroxylated α-Al₂O₃(0001), with 15.3 bridging OH per nm²: Ta(NtBu)(NMe₂)₃ binds at O–H and loses NMe₂ as HNMe₂", "sort": "first ligand exchange", "process": "Steps of this sort occur in a precursor's half-cycle of atomic layer deposition. These molecules and this surface are one of many combinations that were calculated for comparison, and need not be a working process.", "equation": "O–H* + Ta(NtBu)(NMe₂)₃ → O–Ta(NtBu)(NMe₂)₂* + HNMe₂", "notation": "A star marks what is bound to the surface. NtBu is tert-butylimido and NMe₂ is dimethylamido.", "surface": "hydroxylated α-Al₂O₃(0001), with 15.3 bridging OH per nm²", "molecules": ["Ta(NtBu)(NMe₂)₃, (tert-butylimido)tris(dimethylamido)tantalum", "HNMe₂, dimethylamine"], "series": [{"series": "on several surfaces: Ta(NtBu)(NMe₂)₃ binds at X–H and loses NMe₂ as HNMe₂", "what_changes": "the surface", "here": "hydroxylated α-Al₂O₃(0001), with 15.3 bridging OH per nm²"}, {"series": "on hydroxylated α-Al₂O₃(0001), with 15.3 bridging OH per nm²: Ta(NtBu)L₃ binds at O–H and loses L as HL", "what_changes": "the ligand L", "here": "NMe₂"}, {"series": "on hydroxylated α-Al₂O₃(0001), with 15.3 bridging OH per nm²: a precursor of Ta binds at O–H and loses NMe₂ as HNMe₂", "what_changes": "the rest of the precursor", "here": "Ta(NtBu)(NMe₂)₃"}], "method": {"slab": "The slab was cut from the bulk crystal, with 4 Al–O₃–Al layers, of which the lowest is held. Each outer Al was replaced by three H. Its back is bare and relaxed. The cell has r²SCAN+rVV10's own lattice constants. For this record DFT relaxed all but the 35 held atoms of the slab's 154 (Al₄₉H₂₁O₈₄), in a periodic cell of 12.58 by 12.58 Å at 120° (1.37 nm²) that is 27.5 Å high. Any DFT that went into making the slab beforehand, as for its lattice constants, was done in our DFT code, another plane-wave PAW code.", "dft": "Plane-wave PAW DFT in VASP 6.6.1, with a cutoff of 500 eV, the Γ point alone, Gaussian smearing of 0.01 eV and a dipole correction. Each gas is one molecule in a box, at the same cutoff. The PAW datasets are VASP's Al, C_GW_new, H_GW, N_GW_new, O_GW_new and Ta_sv_GW, whose projectors are applied in real space on slabs. Structures were converged on r²SCAN+rVV10's own forces, to 0.03 eV/Å unless a doubt says otherwise, by our optimiser, in which a learned potential only chooses the next point. Each energy is then a single point from a fresh start, with its total moment held at a whole number. Where a closed shell on a slab had orbitals that polarise easily, or a narrow gap, a start with opposed moments was tried too, and a triplet if that won, if the gap was narrow or, in r²SCAN+rVV10, if one atom had filled and empty levels close together. A molecule with a small gap was tried at other total moments. Other methods began from r²SCAN+rVV10's moments, and on a slab kept an open shell's total. The lowest state is given, and that search can miss a lower one. The values in HSE06-D3(BJ), rev-vdW-DF2 and RPBE are such single points on r²SCAN+rVV10's structures, and not those methods' own minima or saddles. RPBE has no dispersion term, so can put a state that dispersion binds, as it does a large adsorbed molecule, far too high. Short launches in RPBE start each run, seed its spins, and print the charges of r²SCAN+rVV10's orbitals, which they then hold still. Their energies and forces, of which VASP can warn, aren't used.", "search": "Paths were searched with the potential PET-MAD (PET-MAD-S 1.6, learned from r²SCAN without spin), with D3(BJ) added. From 28 choices of reacting atoms it relaxed 224 poses with the bonds half made, tried to climb from 36 of them to saddles, and drove the bonds from 20 other starts, and found 23 paths, repeats included. The choices were of these sorts: at an OH bonded to two Al, with that group's own hydrogen; at an OH bonded to two Al, with the proton of a neighbour, an OH bonded to two Al; at an OH bonded to two Al, with that group's own hydrogen, from a start that also touches an OH bonded to two Al. A second learned potential made 192 further searches for saddles and relaxed 200 poses of the adsorbed gas. 9 of the lowest paths were then tried in DFT. The record gives one that runs downhill from the gas if there is one, and otherwise the lowest, preferring those without side reactions. Each saddle has a negative curvature in DFT, and was followed down on both sides. A lower path, or another reaction altogether, may exist. Any barrier between the gas and the path's start wasn't searched for in DFT.", "zero_point_terms": "They are harmonic, from the vibrations of 20 atoms at and around the reacting bonds, with all the others held. Each is for r²SCAN+rVV10's own states, and needn't suit a method whose value is between others. None is given for a value whose free molecule isn't wholly among those atoms. DFT's are from central differences of 0.03 Å, which soften the turning of an X–H, so that a free H₂'s or HF's reads up to about 200i cm⁻¹. "}, "known_errors": ["This sort of step missed our check against measurements. Against 4 measured apparent activation energies, of silanes with silica's OH and of water with Al–CH₃, with zero-point terms added, r²SCAN+rVV10 was off by 0.27 eV on average (31% of their mean size), and too low in 2. On the same structures the error was 0.26 eV (30%) in HSE06-D3(BJ), 0.28 eV (33%) in rev-vdW-DF2, 0.48 eV (56%) in RPBE. Of 5 differences over 0.3 eV between those cases, r²SCAN+rVV10 had the right sign in 3, and was off by 0.45 eV (55%) on average. One reference was measured in supercritical CO₂, and one is our slope through two measured rates. No barrier of a metal precursor, or on a nitride, was checked. As a rough test of energies, one molecule's ligand exchanges in r²SCAN+rVV10 released this share of a whole cycle's measured heat, which includes the film's condensation: 72% for Al₂O₃. These checks, and any counts of repeated searches, are from calculations in our DFT code, another code. On our DFT code's structures for 81 cases, VASP's barriers and energies differed from that code's by a mean 0.016 eV in r²SCAN+rVV10 (1.4% of their mean size), by 0.009 eV or less in HSE06-D3(BJ) and RPBE (under 1%), and by 0.031 eV in rev-vdW-DF2 (3%). In the 38 quickest of 64 cases that were repeated whole, r²SCAN+rVV10's values differed by a median 0.013 eV (1%). But three of those searches ended with another path or site, and had values up to fourfold, or 1.5 eV, apart.", "In 97 random steps of this kind, searched with one potential, a second search with twice the tries found a path more than 0.1 eV lower, or one with no barrier, in 16, where barriers averaged 0.9 eV. Three slower ones hadn't ended, and neither search can find a mechanism that wasn't among its routes.", "In our DFT code, a finer k-mesh moved barriers and reaction energies by under 0.01 eV on average (under 1%), and by 0.17 eV at most.", "Energies are electronic ones, extrapolated to no smearing, with no zero-point, thermal or entropy terms and no spin–orbit coupling. They hold for this slab and coverage, and the slab's size wasn't varied for this case."], "doubts": ["Some of these results are doubtful; see the notes after them."], "reacting_bonds": {"site_and_mechanism": "at an OH bonded to two Al, with the proton of a neighbour, an OH bonded to two Al", "bonds_to_form": ["H141–N171", "Ta155–O114"], "bonds_to_break": ["O121–H141"], "bonds_free_to_break_or_stay": ["Ta155–N171"]}, "outcome": "One saddle was found on the path.", "values": [{"quantity": "barrier", "definition": "The energy of the saddle less that of the adsorbed complex. The path itself starts 0.18 eV above the latter, and no barrier between those two was calculated.", "eV": {"r²SCAN+rVV10": 0.78, "HSE06-D3(BJ)": 0.8, "rev-vdW-DF2": 0.69, "RPBE": 0.78}, "agreement": "The slab's 3 methods with dispersion span 0.11 eV, or 14% of r²SCAN+rVV10's value.", "zero_point_term_to_add_eV": {"r²SCAN+rVV10": -0.08}}, {"quantity": "saddle's energy from the gas", "definition": "The energy of the saddle less that of the reactants apart. It's negative where the saddle lies below the gas's level.", "eV": {"r²SCAN+rVV10": -0.34, "HSE06-D3(BJ)": -0.43, "rev-vdW-DF2": -0.24, "RPBE": 1.98}, "agreement": "The slab's 3 methods with dispersion agree on the sign, and span 0.19 eV, or 56% of r²SCAN+rVV10's value. RPBE, without dispersion, has the opposite sign to r²SCAN+rVV10."}, {"quantity": "reverse barrier", "definition": "The energy of the saddle less that of the path's end.", "eV": {"r²SCAN+rVV10": 0.02, "HSE06-D3(BJ)": 0.02, "rev-vdW-DF2": 0.04, "RPBE": 0.08}, "agreement": "The slab's 3 methods with dispersion span 0.02 eV.", "zero_point_term_to_add_eV": {"r²SCAN+rVV10": -0.1}}, {"quantity": "largest rise", "definition": "Each method's own largest rise from one state to a later one, between the reactants and the products, among the states that it calculated. In r²SCAN+rVV10 it's from the adsorbed complex to the saddle.", "eV": {"r²SCAN+rVV10": 0.78, "HSE06-D3(BJ)": 0.8, "rev-vdW-DF2": 0.69, "RPBE": 1.98}, "agreement": "The slab's 3 methods with dispersion span 0.11 eV, or 14% of r²SCAN+rVV10's value.", "zero_point_term_to_add_eV": {"r²SCAN+rVV10": -0.08}}, {"quantity": "adsorption energy", "definition": "The energy of the adsorbed complex less that of the reactants apart. It's negative where the gas binds, before it reacts. Only places near the reacting sites were searched.", "eV": {"r²SCAN+rVV10": -1.12, "HSE06-D3(BJ)": -1.23, "rev-vdW-DF2": -0.93, "RPBE": 1.2}, "agreement": "The slab's 3 methods with dispersion agree on the sign, and span 0.30 eV, or 27% of r²SCAN+rVV10's value. RPBE, without dispersion, has the opposite sign to r²SCAN+rVV10."}, {"quantity": "reaction energy", "definition": "The energy of the products apart less that of the reactants apart. It's negative where the step releases energy. The surface after was relaxed from this path's end, and may not be in its lowest form.", "eV": {"r²SCAN+rVV10": -1.57, "HSE06-D3(BJ)": -1.8, "rev-vdW-DF2": -1.4, "RPBE": 0.23}, "agreement": "The slab's 3 methods with dispersion agree on the sign, and span 0.40 eV, or 25% of r²SCAN+rVV10's value. RPBE, without dispersion, has the opposite sign to r²SCAN+rVV10."}, {"quantity": "reaction energy to the lowest product found", "definition": "The same equation's energy, to the lowest product of a separate search over sites and conformers, which a learned potential proposed and DFT relaxed. No path to that product was calculated. This case's series take this value. Its route or site, before it relaxed: with the Ta set on three O of the face's, in a search over the places beside its anchor. In it O121 is bonded to Al107, Al100 and Ta155; Ta155 is bonded to N160, O121, N189, N171, O128 and O113.", "eV": {"r²SCAN+rVV10": -1.93, "HSE06-D3(BJ)": -2.12, "rev-vdW-DF2": -1.73, "RPBE": 0.12}, "agreement": "The slab's 3 methods with dispersion agree on the sign, and span 0.39 eV, or 20% of r²SCAN+rVV10's value. RPBE, without dispersion, has the opposite sign to r²SCAN+rVV10."}, {"quantity": "reaction energy before anything leaves", "definition": "The energy of the path's end less that of the reactants apart.", "eV": {"r²SCAN+rVV10": -0.36, "HSE06-D3(BJ)": -0.46, "rev-vdW-DF2": -0.28, "RPBE": 1.9}, "agreement": "The slab's 3 methods with dispersion agree on the sign, and span 0.18 eV, or 50% of r²SCAN+rVV10's value. RPBE, without dispersion, has the opposite sign to r²SCAN+rVV10."}, {"quantity": "desorption energy of what leaves", "definition": "The energy of the products apart less that of the path's end. It includes the surface's relaxation afterwards, and no barrier to it was searched for.", "eV": {"r²SCAN+rVV10": -1.21, "HSE06-D3(BJ)": -1.34, "rev-vdW-DF2": -1.12, "RPBE": -1.68}, "agreement": "The slab's 3 methods with dispersion agree on the sign, and span 0.22 eV, or 18% of r²SCAN+rVV10's value. RPBE, without dispersion, has the same sign as r²SCAN+rVV10.", "zero_point_term_to_add_eV": {"r²SCAN+rVV10": -0.02}}], "rate_constants": {"about": "log₁₀ of rates in s⁻¹ over one saddle at one site, by harmonic transition-state theory. Each takes its method's energies, and r²SCAN+rVV10's quantum vibrations of the atoms that the zero-point terms cover, with those under 50 cm⁻¹ raised to that. The spread is that of the methods with dispersion. It isn't the whole error, since tunnelling, other paths, anharmonic motion and the other atoms' entropy are left out. None is given where a barrier is too low for the theory, or from a molecule that the method binds by under 3kT. They haven't been checked against measurements, and aren't rates of growth or etching.", "tables": [{"of": "From the adsorbed complex over the saddle. The molecule can desorb instead, so this doesn't rank gases by how readily they react.", "rates": [{"celsius": 100, "log10_per_second": {"r²SCAN+rVV10": 2.6, "HSE06-D3(BJ)": 2.4, "rev-vdW-DF2": 3.8, "RPBE": null}, "spread_in_decades": 1.4}, {"celsius": 200, "log10_per_second": {"r²SCAN+rVV10": 4.6, "HSE06-D3(BJ)": 4.4, "rev-vdW-DF2": 5.5, "RPBE": null}, "spread_in_decades": 1.1}, {"celsius": 300, "log10_per_second": {"r²SCAN+rVV10": 5.9, "HSE06-D3(BJ)": 5.7, "rev-vdW-DF2": 6.6, "RPBE": null}, "spread_in_decades": 0.9}, {"celsius": 400, "log10_per_second": {"r²SCAN+rVV10": 6.8, "HSE06-D3(BJ)": 6.6, "rev-vdW-DF2": 7.4, "RPBE": null}, "spread_in_decades": 0.8}]}]}, "notes": ["HSE06-D3(BJ)'s exact exchange is on VASP's coarser grid (PRECFOCK = Fast). "], "states": {"about": "All of these are r²SCAN+rVV10's, unless a key names another method. An atom's number is its place in the cell, and a bonded neighbour is any atom within about 1.3 times the sum of the covalent radii, which at a saddle can be a mere contact. Energies count from the surface before the step, with any arriving gas far away. An imaginary wavenumber is from DFT's curvature along a direction that the optimiser's model gave, so its size is roughly a lower limit. Stiff vibrations are the harmonic ones above 1300 cm⁻¹, of the atoms around the reacting bonds alone. A slab's gap and edges are those of the whole thin slab at its k-points, surface states and underside included, so they aren't the material's own. Where a molecule has no bound empty level, its LUMO is a state of its box. The dipole is the whole cell's, and is positive where its positive end is on top. Bader's charges are from VASP's smooth valence density, in basins that critic2 found, and in tests lay up to 0.23 e from those of our DFT code (about 6% of Si's, and 10% of H's). ", "in_order": [{"state": "the surface before the step", "is": "a minimum", "lengths_Å": {"O121–H141": 0.96}, "stiff_vibrations_per_cm": [3805, 3869], "bonded_neighbours_Å": {"O114": "H135 0.96, Al110 1.83, Al100 1.94", "O121": "H141 0.96, Al107 1.82, Al100 1.93", "H141": "O121 0.96"}, "bader_charges_e": {"O114": -1.45, "O121": -1.47, "H141": 0.63}, "gap_eV": {"r²SCAN+rVV10": 4.96, "HSE06-D3(BJ)": 5.6}, "band_edges_from_the_vacuum_eV": {"r²SCAN+rVV10": {"highest_filled": -5.57, "lowest_empty": -0.6}, "HSE06-D3(BJ)": {"highest_filled": -6.36, "lowest_empty": -0.76}}, "dipole_e_Å": 0.85}, {"state": "the arriving gas", "is": "a molecule of TaC₁₀H₂₇N₄", "lengths_Å": {"Ta155–N171": 2.01}, "bonded_neighbours_Å": {"Ta155": "N160 1.79, N180 1.99, N189 1.99, N171 2.01", "N171": "C172 1.45, C170 1.45, Ta155 2.01"}, "bader_charges_e": {"Ta155": 2.42, "N171": -1.3}, "homo_lumo_gap_eV": {"r²SCAN+rVV10": 4.18, "HSE06-D3(BJ)": 4.94}}, {"state": "the adsorbed complex", "is": "a minimum off the path, the lowest that was found with the gas whole, which may lie at another site", "energy_eV": -1.12, "lengths_Å": {"Ta155–N171": 2.0, "N189–H141": 2.08, "Ta155–O128": 3.22}, "bonded_neighbours_Å": {"O128": "H151 0.97, Al109 1.84, Al100 1.97", "H141": "O121 0.97", "Ta155": "N160 1.81, N180 1.98, N171 2.00, N189 2.03", "N171": "C172 1.45, C170 1.45, Ta155 2.00", "N189": "C188 1.46, C190 1.46, Ta155 2.03"}, "bader_charges_e": {"O128": -1.5, "H141": 0.67, "Ta155": 2.44, "N171": -1.26, "N189": -1.29, "sum over the atoms from the gas": 0.03}, "gap_eV": {"r²SCAN+rVV10": 4.03, "HSE06-D3(BJ)": 4.65}, "dipole_e_Å": 0.78}, {"state": "the path's start", "is": "a minimum", "energy_eV": -0.94, "lengths_Å": {"H141–N171": 1.68, "Ta155–O114": 2.56, "O121–H141": 1.0, "Ta155–N171": 2.05}}, {"state": "the saddle", "is": "a saddle", "energy_eV": -0.34, "lengths_Å": {"H141–N171": 1.28, "Ta155–O114": 2.31, "O121–H141": 1.19, "Ta155–N171": 2.17}, "angles_deg": {"O121–H141–N171": 174, "Ta155–N171–H141": 113, "N171–Ta155–O114": 80}, "imaginary_wavenumber_per_cm": 334, "bonded_neighbours_Å": {"O114": "H135 0.97, Al110 1.92, Ta155 2.31", "O121": "H141 1.19, Al107 1.78, Al100 1.81", "H141": "O121 1.19, N171 1.28", "Ta155": "N160 1.79, N180 1.98, N189 2.08, N171 2.17, O114 2.31", "N171": "H141 1.28, C170 1.46, C172 1.47, Ta155 2.17"}, "bader_charges_e": {"O114": -1.44, "O121": -1.53, "H141": 0.59, "Ta155": 2.5, "N171": -1.24}, "gap_eV": {"r²SCAN+rVV10": 3.79, "HSE06-D3(BJ)": 4.38}, "dipole_e_Å": 0.7, "other_bonds_since_the_reactants": "Al100–O114 parted"}, {"state": "the path's end", "is": "a minimum", "energy_eV": -0.36, "lengths_Å": {"H141–N171": 1.12, "Ta155–O114": 2.27, "O121–H141": 1.4, "Ta155–N171": 2.22}, "bonded_neighbours_Å": {"O114": "H135 0.99, Al110 1.94, Ta155 2.27", "O121": "Al107 1.76, Al100 1.79", "H141": "N171 1.12", "Ta155": "N160 1.80, N180 1.98, N189 2.07, N171 2.22, O114 2.27", "N171": "H141 1.12, C170 1.46, C172 1.47, Ta155 2.22"}, "bader_charges_e": {"O114": -1.44, "O121": -1.54, "H141": 0.58, "Ta155": 2.5, "N171": -1.26}, "gap_eV": {"r²SCAN+rVV10": 3.8, "HSE06-D3(BJ)": 4.38}, "dipole_e_Å": 0.85, "other_bonds_since_the_reactants": "Al100–O114 parted"}, {"state": "the surface after the step", "is": "a minimum", "lengths_Å": {"Ta155–O114": 1.93}, "stiff_vibrations_per_cm": [3598], "bonded_neighbours_Å": {"O114": "Al110 1.83, Al100 1.96, Ta155 1.93", "O121": "H135 0.97, Al107 1.82, Al100 1.90", "Ta155": "N160 1.78, N189 2.01, N180 2.03, O114 1.93"}, "bader_charges_e": {"O114": -1.43, "O121": -1.51, "Ta155": 2.53}, "gap_eV": {"r²SCAN+rVV10": 4.08, "HSE06-D3(BJ)": 4.82}, "band_edges_from_the_vacuum_eV": {"r²SCAN+rVV10": {"highest_filled": -5.05, "lowest_empty": -0.96}, "HSE06-D3(BJ)": {"highest_filled": -5.64, "lowest_empty": -0.82}}, "dipole_e_Å": 0.86, "other_bonds_since_the_reactants": "O121–H135 formed, and O114–H135 parted"}, {"state": "the leaving gas", "is": "a molecule of C₂H₇N", "lengths_Å": {"H141–N171": 1.01}, "bonded_neighbours_Å": {"H141": "N171 1.01", "N171": "H141 1.01, C172 1.45, C170 1.45"}, "bader_charges_e": {"H141": 0.39, "N171": -1.13}, "homo_lumo_gap_eV": {"r²SCAN+rVV10": 5.12, "HSE06-D3(BJ)": 5.59}}]}, "structures": {"about": "Positions in Å of the reacting groups and the atoms that hold them, with the vacuum along +z. The slab is periodic in its plane, so two bonded atoms may be printed a cell apart. The minima and saddles are r²SCAN+rVV10's.", "the path's start": "Al100 1.79 5.18 11.41; Al107 -0.90 4.70 11.72; Al110 2.74 7.80 11.71; O114 1.62 6.76 12.79; O121 0.63 4.27 12.56; H135 0.82 7.31 12.67; H141 0.83 4.54 13.49; Ta155 1.72 6.81 15.34; C156 2.94 6.04 19.05; C157 1.68 6.76 18.56; C158 0.44 6.00 19.06; C159 1.66 8.18 19.14; N160 1.68 6.81 17.13; H161 2.99 5.03 18.63; H162 2.94 5.95 20.15; H163 3.84 6.58 18.75; H164 0.41 5.98 20.16; H165 0.46 4.96 18.71; H166 -0.47 6.47 18.70; H167 0.74 8.70 18.84; H168 1.69 8.16 20.24; H169 2.51 8.75 18.78; C170 1.80 3.85 15.69; N171 0.98 4.91 15.12; C172 -0.41 4.70 15.50; H173 1.47 2.88 15.28; H174 2.85 3.97 15.41; H175 1.73 3.81 16.79; H176 -1.07 5.31 14.88; H177 -0.60 4.90 16.57; H178 -0.68 3.65 15.31; C179 0.96 9.69 15.53; N180 0.42 8.40 15.12; C181 -0.89 8.22 15.75; H182 1.88 9.91 14.97; H183 1.18 9.73 16.61; H184 0.24 10.49 15.31; H185 -1.32 7.25 15.47; H186 -0.82 8.26 16.85; H187 -1.58 9.01 15.41; C188 4.60 6.02 15.39; N189 3.73 7.17 15.18; C190 4.24 8.30 15.94; H191 4.29 5.19 14.74; H192 5.63 6.29 15.09; H193 4.61 5.69 16.44; H194 3.63 9.20 15.79; H195 4.29 8.09 17.02; H196 5.27 8.54 15.60", "the saddle": "Al100 1.81 5.05 11.26; Al107 -0.88 4.75 11.74; Al110 2.67 7.78 11.85; O114 1.78 6.93 13.34; O121 0.68 4.52 12.57; H135 1.09 6.27 13.15; H141 0.95 4.55 13.73; Ta155 2.28 6.41 15.53; C156 4.08 4.01 18.22; C157 3.05 5.14 18.39; C158 1.82 4.57 19.13; C159 3.67 6.25 19.25; N160 2.68 5.69 17.12; H161 3.67 3.20 17.61; H162 4.36 3.59 19.19; H163 4.98 4.38 17.73; H164 2.11 4.16 20.10; H165 1.36 3.77 18.55; H166 1.08 5.35 19.29; H167 2.96 7.07 19.39; H168 3.96 5.87 20.24; H169 4.56 6.66 18.76; C170 1.75 3.39 15.39; N171 1.14 4.65 14.99; C172 -0.21 4.74 15.57; H173 1.20 2.54 14.94; H174 2.79 3.35 15.04; H175 1.75 3.27 16.48; H176 -0.76 5.57 15.11; H177 -0.17 4.88 16.66; H178 -0.77 3.82 15.37; C179 0.95 9.11 15.50; N180 1.16 7.88 16.24; C181 0.64 8.01 17.59; H182 1.41 9.06 14.51; H183 1.40 9.96 16.04; H184 -0.13 9.34 15.41; H185 0.77 7.08 18.14; H186 1.16 8.82 18.14; H187 -0.42 8.27 17.57; C188 5.31 6.21 15.53; N189 4.21 7.07 15.13; C190 4.47 8.44 15.58; H191 5.08 5.17 15.27; H192 6.23 6.50 15.00; H193 5.49 6.25 16.61; H194 3.76 9.14 15.15; H195 4.44 8.54 16.68; H196 5.49 8.74 15.27", "the path's end": "Al100 1.80 5.04 11.25; Al107 -0.86 4.76 11.74; Al110 2.66 7.76 11.86; O114 1.78 6.91 13.36; O121 0.69 4.56 12.57; H135 1.17 6.16 13.15; H141 1.05 4.54 13.92; Ta155 2.30 6.48 15.53; C156 4.18 4.13 18.22; C157 3.11 5.22 18.39; C158 1.90 4.62 19.13; C159 3.69 6.36 19.24; N160 2.71 5.76 17.12; H161 3.79 3.29 17.63; H162 4.48 3.74 19.19; H163 5.06 4.53 17.71; H164 2.21 4.22 20.11; H165 1.46 3.80 18.56; H166 1.13 5.37 19.30; H167 2.96 7.15 19.37; H168 4.00 5.99 20.23; H169 4.57 6.79 18.74; C170 1.87 3.38 15.43; N171 1.21 4.62 15.02; C172 -0.14 4.69 15.59; H173 1.33 2.52 15.01; H174 2.90 3.37 15.05; H175 1.89 3.30 16.52; H176 -0.71 5.47 15.09; H177 -0.10 4.88 16.67; H178 -0.67 3.73 15.44; C179 0.90 9.13 15.51; N180 1.14 7.91 16.25; C181 0.62 8.03 17.60; H182 1.38 9.08 14.52; H183 1.32 10.00 16.04; H184 -0.18 9.32 15.40; H185 0.77 7.11 18.15; H186 1.10 8.86 18.14; H187 -0.46 8.25 17.57; C188 5.31 6.37 15.52; N189 4.19 7.24 15.17; C190 4.44 8.59 15.66; H191 5.08 5.34 15.24; H192 6.21 6.68 14.96; H193 5.52 6.40 16.60; H194 3.71 9.29 15.24; H195 4.40 8.66 16.76; H196 5.44 8.92 15.35"}, "notes_on_the_results": {"doubts": ["What leaves is still bonded at the path's end (Ta155–N171), yet its leaving costs little or nothing. The surface's rearrangement afterwards probably hides that cost, so the desorption energy and the largest rise may be far too low.", "By the surface after the step, O114–H135 parted too. The equation doesn't show that, and the energies include it.", "Another proposed path, which might be lower, came to nothing in DFT. The path has a hump, at which no saddle was found."]}, "run_times": ["search for the step's paths with the learned potential PET-MAD and D3(BJ) (196 atoms): 16,553 s on 16 vCPUs (AMD EPYC).", "first guesses at the step's saddles with the learned potential PET-MAD and D3(BJ) (196 atoms): 1,248 s on 16 vCPUs (AMD EPYC).", "searches for saddles and their ends with a learned potential, and not DFT, 3 runs (196 atoms): 32 to 377 s each on one shared H100.", "turning groups about their bonds, with no energies: 4 s on 4 vCPUs (AMD EPYC).", "relaxations with a learned potential, and not DFT, 2 runs (186 to 196 atoms): 30 to 77 s each on one shared H100.", "checks of the proposed structures with the learned potential PET-MAD and D3(BJ), 2 runs (196 atoms): 108 to 1,097 s each on 8 vCPUs (AMD EPYC).", "r²SCAN+rVV10 relaxation in VASP, with the learned potential PET-MAD choosing the steps, 11 runs (154 to 196 atoms): 676 to 3,770 s each on 32 vCPUs (AMD EPYC, Intel Xeon).", "r²SCAN+rVV10 single point in VASP, after a rough start in RPBE, 14 runs (154 to 196 atoms): 422 to 2,064 s each on 32 vCPUs (AMD EPYC, Intel Xeon).", "r²SCAN+rVV10 relaxation of a molecule in VASP, with the learned potential PET-MAD choosing the steps, 4 runs (10 to 42 atoms): 92 to 4,165 s each on 8 vCPUs (AMD EPYC).", "r²SCAN+rVV10 single point of a molecule in VASP, after a rough start in RPBE, 3 runs (10 to 42 atoms): 102 to 379 s each on 8 vCPUs (AMD EPYC).", "r²SCAN+rVV10 search for saddles and their ends in VASP, with the learned potential PET-MAD choosing the steps (196 atoms): 66,106 s on 32 vCPUs (AMD EPYC).", "search for the lowest product with the learned potential PET-MAD and D3(BJ) (196 atoms): 952 s on 16 vCPUs (AMD EPYC).", "relaxations with the learned potential PET-MAD and D3(BJ) (186 atoms): 373 s on 16 vCPUs (AMD EPYC).", "rev-vdW-DF2 single point in VASP, after a rough start in RPBE, 6 runs (154 to 196 atoms): 317 to 2,606 s each on 16 vCPUs (AMD EPYC, Intel Xeon).", "RPBE single point in VASP, after a rough start in RPBE, 6 runs (154 to 196 atoms): 256 to 2,587 s each on 16 vCPUs (AMD EPYC, Intel Xeon).", "HSE06-D3(BJ) single point in VASP, after a rough start in RPBE, 6 runs (154 to 196 atoms): 426 to 6,793 s each on 32 vCPUs (AMD EPYC, Intel Xeon).", "rev-vdW-DF2 single point of a molecule in VASP, after a rough start in RPBE, 2 runs (10 to 42 atoms): 74 to 6,097 s each on 8 vCPUs (AMD EPYC).", "RPBE single point of a molecule in VASP, after a rough start in RPBE, 2 runs (10 to 42 atoms): 42 to 2,121 s each on 8 vCPUs (AMD EPYC).", "HSE06-D3(BJ) single point of a molecule in VASP, after a rough start in RPBE, 2 runs (10 to 42 atoms): 47 to 1,145 s each on 8 vCPUs (AMD EPYC).", "r²SCAN+rVV10 force constants by finite differences in VASP, 5 runs (154 to 196 atoms): 4,835 to 16,770 s each on 32 vCPUs (AMD EPYC, Intel Xeon).", "r²SCAN+rVV10 force constants by finite differences in VASP, 2 runs (10 to 42 atoms): 2,458 to 29,209 s each on 8 vCPUs (AMD EPYC)."]}